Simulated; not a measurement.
{"formula": "TiPt8Zn2", "space_group": "C2/m", "property": "Bader charges", "method": {"name": "r²SCAN, with Bader's analysis of the density", "program": "our DFT code", "known_error": "In our tests on over 100 crystals, our DFT code's and VASP's mean charges of an element differed by 0.01 e in the median, and by about 0.3 e at most, in perchlorates, where our DFT code's match a calculation with all the electrons."}, "notes": ["Sites are numbered by element in the order of the structure's list, and are given only where an element's atoms differ by 0.05 e or more.", "A Bader charge is not an oxidation state: in a salt it's usually smaller, and in an alloy it also counts how the atoms share the space.", "Our own script averages the atoms' charges, and gives any maximum of the density on a bond between two like atoms of a non-metal or metalloid to those atoms.", "Electrons between the atoms, as in an electride, count as an atom's unless the density has a maximum there.", "The values leave out spin–orbit coupling."], "structure": {"cell": {"a": 13.957, "b": 3.961, "c": 6.219, "beta": 107.22}, "sites": [["Ti", "2a", 0, 0, 0], ["Pt", "4i", 0.0963, 0, 0.4514], ["Pt", "4i", 0.1809, 0, 0.9245], ["Pt", "4i", 0.3635, 0, 0.8149], ["Pt", "4i", 0.4535, 0, 0.2751], ["Zn", "4i", 0.276, 0, 0.3605]], "relaxed_in": "r²SCAN", "starting_structure": "a calculated one from the Alexandria database"}, "values": {"mean_charges_e": {"Ti": 1.7, "Pt": -0.39, "Zn": 0.71}, "charges_of_unlike_sites_e": {"Pt1": -0.41, "Pt2": -0.36, "Pt3": -0.45, "Pt4": -0.34}, "mean_basin_volumes_Å3": {"Ti": 8.7, "Pt": 16.9, "Zn": 10.2}}, "ground_state": {"method": "r²SCAN", "program": "our DFT code", "energy_above_hull_meV_per_atom": 97, "magnetic_order": "none"}, "run_times": {"this_property": ["Our DFT code, r²SCAN single point with Bader charges (11 atoms, 600 k-points): 40 s on 16 vCPUs (Intel Xeon)."]}}